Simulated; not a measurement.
{"film": "amorphous In–Ga–Zn oxide (In:Ga:Zn = 2:1:1)", "defect": "an oxygen vacancy", "method": "Plane-wave PAW DFT in VASP 6.6.1, with the potentials In_d, Ga_d_GW, Zn, O and H, at 450 eV, in a periodic amorphous cell of about 72 metal atoms, made self-consistent at the one k-point (¼, ¼, ¼). Each run begins with a rough one in PBEsol, which in a charged cell gives a BRMIX warning, as it starts from neutral atoms. Every run is a single point at a structure that r²SCAN relaxed in our DFT code, in a cell that a learned potential had quenched. A defect's structure is a minimum from a search about one site. It needn't be the lowest there, nor its charge the stable one. The cell has one defect for about 100 O, and a uniform background cancels any charge. Its O are matched to the perfect film's by the least movement, which also names any vacant site, and a distance from the defect is from the nearest of that site and its H. r²SCAN and LAK are meta-GGAs, and HSE06 is a screened hybrid. A quadrupole coupling, as NMR sees it, is C_Q = eQV_zz/h, where V_zz is the largest principal value in size of the electric field gradient at the nucleus, with the atoms at rest and no spin. η is that tensor's asymmetry, from 0 to 1, and near 1 the sign of C_Q means little. Q is 2.85783 for ²H, −25.58 for ¹⁷O, 772 for ¹¹⁵In, 107 for ⁷¹Ga and 122 for ⁶⁷Zn, in mb (Pyykkö, Mol. Phys. 116, 1328, 2018), the last good to 8%. The cores are frozen, so their polarisation is left out. The atoms described are any H, any hydroxyl's O, the nearest metal to any H on metal and, where electrons are trapped, the nearby metal or pair of metals whose spheres gain most s electrons in r²SCAN. Beside an H, those must also match the metals that hold the electrons in our DFT code. If that leaves no O or no metal, the most changed one is added, which is that within 4 Å whose 1s level the defect moves most, up or down. In, Ga and Zn count as bonded to O within 2.65, 2.35 and 2.5 Å, and to H within 2.45, 2.2 and 2.25, and H to O within 1.3.", "film's_making": "The film is modelled by 8 cubic, periodic and stoichiometric cells of 171 atoms, with no surface and no hydrogen of their own. A learned potential cooled each from a melt, at 10 K/ps from 1,900 to 700 K, at no pressure. r²SCAN relaxed the cells to zero pressure, though a cube keeps a shear stress of about 1 GPa, and aged them: it put a vacancy (neutral, and +2) or a proton at each O, or a hydride beside each metal atom, relaxed, undid that and relaxed again, and kept any form that was over 0.04 eV lower with no O–O or metal–metal bond. A wider search can still find lower ones. A sputtered or ALD film isn't made so, and its structure may differ.", "known_errors": "Against PySCF's r²SCAN with all electrons in 11 small molecules, the gradients at In, Ga and Zn were on average 10 to 12% too small with the usual potentials, and 2 to 4% with semicore ones, which free the next s and p shells. With either they were about 4% too small at O, and 3% too large at H. In four cells of amorphous InGaZnO₄, semicore potentials raised In's by 10%, Ga's by 9% and Zn's by 4%. No value here is corrected for that. In five defects' cells with the usual potentials, a cutoff of 600 eV or four k-points moved an element's in r²SCAN by under 1% on average. No larger cell was tried, and no second code has repeated a film.", "lab_check": "Against seven measured couplings of Zn, Ga and O in crystalline oxides and hydroxides, r²SCAN's median miss was 20%, which misses our bar of 15%, LAK's 20% and HSE06's 18%. r²SCAN's were 20 to 26% too small at three Ga, 43% at the one Zn, and up to 17% too large at three O. With semicore potentials, which we tried afterwards, its median miss was 18%. We found none at In or H, or in a film.", "series": "Quadrupole couplings: oxygen vacancies in amorphous In–Ga–Zn oxide (In:Ga:Zn = 2:1:1)", "cell": {"name": "cell 6, site 99", "atoms_with_no_defect": "In36 Ga18 Zn18 O99", "side_Å": 13.0, "film's_density_g/cm³": 6.1}, "charge": "+2", "metals_about_the_vacant_site_in_the_perfect_film": "In2Ga", "atoms_within_4_Å_of_the_defect_or_described_below,_by_their_numbers_in_this_cell,_xyz_in_Å": "the vacant site: 0.00 0.00 0.00; In 8: -1.13 -1.41 -1.24; O 153: -2.55 0.11 -1.27; O 117: -0.31 -0.06 -2.85; Ga 36: -2.37 1.59 -0.24; O 124: 0.83 -2.30 -1.58; O 144: -2.09 1.56 1.56; O 122: -1.05 2.79 -0.88; Zn 58: 0.40 3.13 0.37; O 155: -1.26 -1.46 2.81; In 33: 3.29 0.77 -0.51; O 163: 3.16 -1.33 -0.10; O 95: 2.42 0.69 -2.34; O 94: 2.17 2.72 -0.22; O 105: -2.34 -2.68 -0.08; Ga 51: 2.24 -3.00 -0.28; O 160: 1.94 -1.39 2.92; In 21: 1.68 -1.05 -3.24; Ga 47: -0.73 1.62 -3.45", "nuclei": [{"nucleus": "¹⁷O of atom 153", "is": "the most changed O within 4 Å", "neighbours_(and_how_many_O_each_metal_has)": "Ga at 1.82 Å (4 O), Zn at 1.99 Å (4 O), In at 2.09 Å (5 O)", "from_the_defect_Å": 2.85, "in_the_perfect_film": "Ga at 1.86 Å (4 O), Zn at 1.92 Å (4 O), In at 2.14 Å (6 O)", "moved_from_there_Å": 0.2, "in_the_perfect_film_in_r²SCAN": {"C_Q_MHz": 4.81, "η": 0.93}, "C_Q_MHz": {"r²SCAN": 5.74, "LAK": 5.43, "HSE06": 5.91}, "η": {"r²SCAN": 0.22, "LAK": 0.25, "HSE06": 0.19}}, {"nucleus": "¹¹⁵In of atom 8", "is": "the most changed metal within 4 Å", "neighbours": "O at 2.09, 2.10, 2.16, 2.18 and 2.25 Å; nearest metal In at 3.09 Å", "from_the_defect_Å": 2.19, "in_the_perfect_film": "O at 2.14, 2.14, 2.16, 2.20, 2.21 and 2.34 Å; nearest metal Ga at 2.92 Å", "moved_from_there_Å": 0.13, "in_the_perfect_film_in_r²SCAN": {"C_Q_MHz": 173, "η": 0.41}, "C_Q_MHz": {"r²SCAN": 278, "LAK": 273, "HSE06": 298}, "η": {"r²SCAN": 0.21, "LAK": 0.21, "HSE06": 0.22}}], "other_atoms_within_4_Å": {"columns": "the atom (and its neighbours), its distance from the defect in Å, C_Q in MHz in the perfect film in r²SCAN, the same here in r²SCAN, LAK and HSE06, and η here in r²SCAN", "rows": ["O 117 (In3Ga) 2.87 -3.58 -3.53 -3.36 -3.64 0.33", "Ga 36 (4 O) 2.87 -12.4 -16.1 -16.1 -16.8 0.17", "O 124 (In3Ga) 2.92 -1.49 -2.71 -2.55 -2.84 0.63", "O 144 (InGaZn) 3.03 4.01 -4.05 -3.71 -4.33 0.46", "O 122 (Ga2Zn) 3.11 4.65 4.21 4.03 4.32 0.36", "Zn 58 (3 O, was 4 O) 3.18 -13.2 50.0 51.0 50.4 0.07", "O 155 (In2Ga) 3.41 5.37 4.78 4.28 5.10 0.12", "In 33 (5 O) 3.42 -147 -385 -383 -406 0.85", "O 163 (InGa2) 3.43 4.99 5.32 4.97 5.58 0.69", "O 95 (In3, was In3Zn) 3.44 -1.80 6.18 5.69 6.49 0.41", "O 94 (In3Zn) 3.48 2.29 2.10 1.86 2.25 0.84", "O 105 (InZn2, was InZn3) 3.56 4.37 -3.63 -3.52 -3.71 0.86", "Ga 51 (5 O, was 4 O) 3.75 21.6 -16.2 -16.3 -16.8 0.90", "O 160 (In2Ga) 3.77 5.44 5.51 5.06 5.78 0.77", "In 21 (6 O) 3.80 138 224 221 237 0.94", "Ga 47 (4 O) 3.88 25.0 25.1 25.3 26.0 0.89"]}, "run_times": ["r²SCAN ground state, with core levels and field gradients, in VASP, 2 runs (170 to 171 atoms): 585 to 719 s each on 16 vCPUs (AMD EPYC).", "LAK ground state, with core levels and field gradients, in VASP (170 atoms): 668 s on 16 vCPUs (Intel Xeon).", "HSE06 ground state, with core levels and field gradients, in VASP (170 atoms): 1,996 s on 16 vCPUs (Intel Xeon)."]}